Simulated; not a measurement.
{"formula": "Ni2FeGa", "space_group": "P4/mmm", "property": "optical response and colour of a metal", "method": {"name": "r²SCAN", "program": "dft", "known_error": "In our tests on 21 metals, its reflectance near 633 nm missed the measured one by 4 percentage points in the median, but by 19 to 28 in copper, TiN and AuAl₂, and in an earlier test by 38 in VN."}, "notes": ["The spectrum is that of independent particles, without local fields or spin–orbit coupling. The free electrons' damping isn't calculated, but taken as 0.1 eV. The transitions between bands are smeared by 0.1 eV, and their lifetimes, which would smooth peaks and dips, are left out.", "A reflectance is a flat surface's at normal incidence, and the colour is that of its mirror reflection in daylight. They and ε are means over polarisations. The film is free-standing and has that mean ε, and the sunlight is AM1.5G. The sphere is far smaller than the wavelength, and a value for a range is a mean over photon energy.", "These are the figures of the magnetic order that is given, and can change much with that order. The plasma energy and colour can be far off if the moments are false.", "The lowest plasmon is taken as the first energy at which ε₁ rises through zero with an ε₂ under 2, or under 5 if that zero is sharp. The strongest peak of energy loss can lie far higher. Over 8 eV ε₁ often grazes zero, so the plasmon can be many eV wide, and another zero could have counted. Its energy hasn't been tested against measurement.", "The remaining notes are on the crystal's structure and ground state.", "r²SCAN puts the magnetic metals Cr, Fe and Co too low in energy beside many of their compounds, so one that has been made can seem unstable, most of all where that element is among its competing phases.", "r²SCAN can give a metal moments that are too large, or that the real one lacks, and can choose the wrong order."], "caution": "The crystal's structure or ground state is in some doubt; see the notes after the results.", "values": {"unscreened_plasma_energy_of_free_electrons_eV": 5.34, "polarisation_of_plasmon_and_onset": "none, as they are those of the mean ε", "lowest_plasmon_eV": 17.44, "interband_onset_eV": null, "reflectance_percent": {"450 nm": 61, "550 nm": 57, "633 nm": 58, "650 nm": 59}, "permittivity_at_633_nm": {"ε1": -2.2, "ε2": 24}, "interband_ε2": {"0.5 eV": 50, "0.75 eV": 51, "1 eV": 38, "1.25 eV": 22, "1.5 eV": 20, "2 eV": 23, "3 eV": 12, "5 eV": 6.9}, "plasmonic_quality_−ε1/ε2_at_633_nm": 0.09, "colour_CIELAB": {"L*": 80, "a*": 1, "b*": -3, "C*": 3}, "sunlight_absorbed_by_an_opaque_piece_percent": 38, "daylight_through_a_10_nm_film_percent": 19, "width_of_hyperbolic_range_eV": 0.0, "absorption_of_a_small_sphere_in_water_um2_per_um3": {"400 to 700 nm": 14, "700 to 1350 nm": 5.5}, "mean_interband_ε2_from_800_to_2500_nm": 36}, "structure": {"cell": {"a": 3.698, "c": 3.412}, "sites": [["Ni", "2e", 0, 0.5, 0.5], ["Fe", "1a", 0, 0, 0], ["Ga", "1c", 0.5, 0.5, 0]], "relaxed_in": "r²SCAN", "starting_structure": "a calculated one from the Open Quantum Materials Database"}, "ground_state": {"method": "r²SCAN", "program": "dft", "energy_above_hull_meV_per_atom": 50, "magnetic_order": "ferromagnetic"}, "notes_on_the_results": {"notes": ["The mean ε₁ first rises through zero at 1.58 eV, but with an ε₂ of 21 that is too damped to count as a plasmon. The lowest zero that is sharp, or has little loss, is the plasmon at 17.44 eV.", "Up to 8 eV, the mean ε₂ of the transitions between bands has local peaks of 55 at 0.6 eV and 26 at 1.8 eV. It is already over 1 at 0.3 eV, the lowest energy that is looked at, so no onset is given. A clear window, in which it stays under 1 just above the plasmon, is looked for only where the plasmon lies under 5 eV.", "The absorption of a small sphere of it in water has no strong, clear peak between 0.5 and 5 eV, but rises to 70 μm² per μm³ by 5 eV. The sphere's plasmon needs ε₁ near −3.5 and a small ε₂.", "From 5.40 eV to 6.10 eV, ε₁ is negative for one polarisation and positive for another, and that is the widest of several such stretches. But to count as hyperbolic it has to be larger in size than ε₂ in both, and no such range is 0.05 eV wide. Within that stretch it comes nearest at 5.68 eV, where ε is −0.44 + 6.7i across c and 0.36 + 6.8i along c.", "The remaining notes are on the crystal's structure and ground state.", "Another structure of this formula, one built by analogy with a form of Ni₂MnGa, in space group I4/mmm, lies 25 meV per atom below the crystal."]}, "run_times": {"this_property": ["r²SCAN single point with independent-particle optics (4 atoms, 4,394 k-points, 67 bands, k·p interpolation between the k-points, spin-polarised): 6.1 min on 4 vCPUs (Intel Xeon)."]}}